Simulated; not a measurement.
{"formula": "Sc2Co2Sn", "space_group": "Immm", "property": "orbital make-up of the electronic states", "method": {"name": "r²SCAN, with Löwdin's projections of the states", "program": "our DFT code", "known_error": "In our tests on 61 crystals, our DFT code and VASP agreed within 0.05 eV on a centre and 1 point on a share nine times in ten, but another choice of orbitals often changes a share by 10 to 60% of itself, and typically moves a centre by 0.1 eV, or by 0.3 for an early metal's d and 0.7 for a metal's p."}, "notes": ["Our DFT code projects the states on free atoms' orbitals, made orthogonal by Löwdin's method, and our own script averages over energy, so counts and shares are approximate.", "A shell's centre is the mean energy of the middle 80% of its filled states, over all its element's atoms, and its marks are the means around their 10% and 90% points. Its count includes its share of the bonds, so a formally empty shell has one too.", "Energies are from the Fermi level, and states are counted down to −12 eV, or −17 for Sc 3d, Sn 5s and Sn 5p. A shell may have gaps between its marks, so its centre is a mean and needn't be a level. Weight in a distant band can pull a mark far out, and the centre too.", "Densities of states are of both spins, and are converged to about 5%, except beside narrow peaks and in dips. Those at the Fermi level are averaged over about 0.1 eV, so beside a steep edge they take in its tail.", "The rest of the states lies in shells that aren't named, such as most elements' outer s, or in no orbital, as between the atoms. Most metals' empty p shells aren't projected on, so their neighbours' counts and shares take in part of that weight.", "The d shell of Sc is wide enough to take in part of the neighbours' states, so its weight in the filled states and at the Fermi level can be too high.", "These states are calculated without spin–orbit coupling, which would split Sn 5p.", "The remaining notes are on the crystal's structure and ground state.", "r²SCAN puts the magnetic metals Cr, Fe and Co too low in energy beside many of their compounds, so one that has been made can seem unstable, most of all where that element is among its competing phases.", "r²SCAN can give a metal moments that are too large, or that the real one lacks, and can choose the wrong order."], "structure": {"cell": {"a": 4.201, "b": 5.28, "c": 7.782}, "sites": [["Sc", "4i", 0, 0, 0.2938], ["Co", "4g", 0, 0.2922, 0], ["Sn", "2b", 0, 0.5, 0.5]], "relaxed_in": "r²SCAN", "starting_structure": "a calculated one from the Alexandria database"}, "values": {"filled_shells": {"Sc 3d": {"electrons_per_atom": 1.9, "centre_eV": -1.75, "lower_mark_eV": -4.5, "upper_mark_eV": -0.3}, "Co 3d": {"electrons_per_atom": 7.9, "centre_eV": -1.84, "lower_mark_eV": -3.3, "upper_mark_eV": -0.6}, "Sn 5s": {"electrons_per_atom": 1.4, "centre_eV": -8.18, "lower_mark_eV": -9.1, "upper_mark_eV": -4.0}, "Sn 5p": {"electrons_per_atom": 3.3, "centre_eV": -3.1, "lower_mark_eV": -5.1, "upper_mark_eV": -0.7}}, "states_at_the_fermi_level_per_eV_per_atom": 0.47, "mean_states_per_eV_per_atom_in_ranges_from_the_fermi_level": {"−1.5 to 0 eV": 1.19, "−0.3 to 0 eV": 0.82, "0 to 0.3 eV": 0.35, "0 to 1.5 eV": 0.76}, "shares_at_the_fermi_level_percent": {"Co 3d": 39, "Sc 3d": 32, "Sn 5p": 12, "Sn 5s": 1, "the rest": 17}, "states_at_the_fermi_level_per_eV_per_atom_of_its_element": {"Sc 3d": 0.38, "Co 3d": 0.46, "Sn 5s": 0.016, "Sn 5p": 0.28}}, "ground_state": {"method": "r²SCAN", "program": "our DFT code", "energy_above_hull_meV_per_atom": 81, "magnetic_order": "ferromagnetic"}, "notes_on_the_results": {"notes": ["Within 1.5 eV of the Fermi level the density of states, per eV and atom and averaged over about 0.1 eV, is highest (1.51) at −1.40 eV. It stays above half of that from −2.48 to −0.12 eV, which reaches beyond those 1.5 eV. Within 1.5 eV of the Fermi level it is lowest (0.31) at +0.30 eV."]}, "run_times": {"this_property": ["Our DFT code, r²SCAN single point with density of states (5 atoms, 11×11×11 k-mesh, 20×20×20 k-mesh for the density of states, spin-polarised): 64 s on 16 vCPUs (AMD EPYC)."]}}